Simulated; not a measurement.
{"formula": "La6FeSn2S14", "space_group": "P3", "property": "band gap and magnetic moments under pressure", "method": {"name": "r²SCAN, from cells of slightly less and more volume with the shape and atoms relaxed, at 0 K", "program": "dft", "known_error": "In our tests of r²SCAN on nine mostly stiff crystals without moments, the gap's dE/d ln V was on average 1.0 eV from the measured one and its dE/dP 7 meV per GPa, though a soft crystal's error per GPa can be many times that, and those tests say nothing of a magnet's slopes."}, "notes": ["The slopes leave out spin–orbit coupling, which can change them.", "The remaining notes are on the crystal's structure and ground state.", "r²SCAN can choose the wrong magnetic order, or give one to a crystal that really has none."], "caution": "The crystal's structure or ground state is in some doubt; see the notes after the results.", "values": {"gap_slope_with_pressure_meV_per_GPa": null, "gap_slope_with_log_volume_eV": null, "least_direct_gap_slope_with_log_volume_eV": null, "log_moment_slope_with_log_volume": null, "hydrostatic_bulk_modulus_GPa": null}, "structure": {"cell": {"a": 10.328, "c": 6.065}, "sites": [["La", "3d", 0.1347, 0.3548, 0], ["La", "3d", 0.3567, 0.2232, 0.5001], ["Fe", "1a", 0, 0, 0.2815], ["Sn", "1b", "1/3", "2/3", 0.4216], ["Sn", "1c", "2/3", "1/3", 0.927], ["S", "1b", "1/3", "2/3", 0.8097], ["S", "1c", "2/3", "1/3", 0.3145], ["S", "3d", 0.0914, 0.2419, 0.5124], ["S", "3d", 0.0912, 0.5741, 0.2573], ["S", "3d", 0.2408, 0.1472, 0.0477], ["S", "3d", 0.5145, 0.0913, 0.7628]], "relaxed_in": "r²SCAN", "starting_structure": "a guess, made by putting other elements into a known structure and scaling its cell"}, "ground_state": {"method": "r²SCAN", "program": "dft", "energy_above_hull_meV_per_atom": 1, "band_gap_eV": 0.85, "band_gap_with_spin_orbit_eV": 0.85, "magnetic_order": "ferromagnetic", "kind_of_order_is_decided_in_this_method": false}, "notes_on_the_results": {"notes": ["Under pressure the cell's shape doesn't follow smoothly, so the numbers that follow may be far off, and don't count as results. With 2% less and more volume (steps of 0.02 in ln V), and the shape and atoms relaxed, in the same magnetic order, the pressure changes by +1.40 and −1.03 GPa, which is a bulk modulus of 60.8 GPa. Each 1% of volume changes a by 0.26% and c by 0.49%. The r²SCAN gap changes by +6 meV when squeezed and by +6 meV when stretched. Those make no single slope. The squeezed side alone gives a dE/d ln V of −0.31 eV and the stretched side 0.29, and neither counts as a result. The least direct gap changes by +7 meV when squeezed and by −1 meV when stretched, so its dE/d ln V is −0.22 eV and its dE/dP is 3.6 meV per GPa. The integral of the spin density's size, which is 0.18 μB per atom, changes by +0.01% when squeezed and by 0.00% when stretched, so d ln m/d ln V is 0.00. The net moment doesn't change.", "The remaining notes are on the crystal's structure and ground state.", "The magnetic order is undecided, since the lowest states are too close to rank with confidence.", "A distortion to a lower symmetry strains the crystal by up to 0.5% and shifts atoms by up to 0.05 Å, which is averaged out in the structure that is given.", "Without a U, the gap in r²SCAN of a compound with moments on an open d shell can be several times too narrow."]}, "run_times": {"this_property": ["r²SCAN relaxation in a fixed cell, 11 runs (23 atoms, 72 k-points, spin-polarised): from 1.9 min (1 step) to 12 min (12 steps) on 16 vCPUs (AMD EPYC), summing to 63 min.", "r²SCAN single point with band energies, 3 runs (23 atoms, 72 k-points, spin-polarised): from 2.5 min (bands at 90 k-points) to 3.7 min (bands at 103 k-points) on 16 vCPUs (AMD EPYC), summing to 9.3 min.", "Together these used 19 vCPU-hours."]}}